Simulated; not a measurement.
{"formula": "ScInVCl6", "space_group": "P-31c", "property": "band gap", "method": {"name": "HSE06, without phonons or spin–orbit coupling", "program": "dft", "known_error": "In our tests on 44 magnetic insulators of 3d metals, HSE06 missed the measured gap, mostly an edge of absorption, by 0.7 eV on average, and was usually too wide."}, "notes": ["HSE06's band edges were sought on its k-mesh, at points where the ground state's bands lie at or near their edges, and where its own levels pointed to a narrower gap. So a place that symmetry doesn't fix is usually taken from those bands, and is only rough.", "Excitations within a partly filled d shell can absorb light far below this gap.", "HSE06 with spin–orbit coupling isn't set up here for magnets.", "Spin–orbit coupling, which is left out, may change this gap.", "Coordinates of k are in the reciprocal axes of the conventional cell.", "The remaining notes are on the crystal's structure and ground state.", "r²SCAN+U+rVV10 can choose the wrong magnetic order, or give one to a crystal that really has none."], "caution": "The crystal's structure or ground state is in some doubt; see the notes after the results.", "values": {"band_gap_eV": 3.12, "gap_type": "indirect, but nearly direct", "valence_top_at": "K", "conduction_bottom_at": "M", "least_direct_gap_eV": 3.15, "least_direct_gap_at": "near k = (0.57, −0.14, 0.11)", "band_gap_with_spin_orbit_eV": null, "sizes_of_the_largest_moments_within_atomic_spheres_μB": {"V": 2.49}}, "structure": {"cell": {"a": 6.419, "c": 13.891}, "sites": [["Sc", "2c", "1/3", "2/3", 0.25], ["In", "2b", 0, 0, 0], ["V", "2d", "2/3", "1/3", 0.25], ["Cl", "12i", 0.0001, 0.3663, 0.6472]], "relaxed_in": "r²SCAN+U+rVV10 (U = 1 eV on V)", "starting_structure": "a calculated one from the Alexandria database"}, "ground_state": {"method": "r²SCAN+U+rVV10", "program": "dft", "energy_above_hull_meV_per_atom": 21, "band_gap_eV": 2.13, "magnetic_order": "antiferromagnetic", "kind_of_order_is_decided_in_this_method": false}, "notes_on_the_results": {"notes": ["The remaining notes are on the crystal's structure and ground state.", "The magnetic order is undecided, since the lowest states are too close to rank with confidence.", "The gap depends on the order: in r²SCAN+U+rVV10 and on the same k-points, another state, with a net moment of 3.0 μB per formula unit, has a gap that is 0.15 eV narrower."]}, "run_times": {"this_property": ["HSE06 single point with band energies (18 atoms, 32 k-points, bands at 2 k-points, spin-polarised): 2.2 min on 16 vCPUs (Intel Xeon)."]}}